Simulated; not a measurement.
{"material": "amorphous Al₀.₇Ca₀.₃O₁.₃₅ on 3C-SiC", "family": "amorphous insulators on silicon, germanium and other cubic channels", "design": {"channel": "3C-SiC", "host": "Al", "guest": "Ca", "share": 0.3, "nitrogen": 0}, "what": "one periodic stack of amorphous Al₀.₇Ca₀.₃O₁.₃₅ and 3C-SiC(001), with two interfaces", "formula": "Al28Ca12C60O74Si70", "method": "A stack is periodic, with two abrupt interfaces on 3C-SiC(001), and has no native oxide, interlayer, hydrogen or fixed charge. Both of the channel's faces end in Si. The insulator has just enough extra anions to take the electrons of the faces' cut bonds. The insulator was melted and quenched between the faces by the learned potential PET-MAD, with every mass set to 25 u, under restraints that keep the channel whole, its back bonds free of anions, the anions apart and the film unpolarised. Then r²SCAN relaxed it for up to about eight steps at one k-point, with the channel's inner planes held, and lined up the two sides by the potentials at their atoms. The insulator's edges are medians over 6 cells of the glass alone, which PET-MAD quenched and r²SCAN relaxed. They are from PBE0 with 1/ε∞ of exact exchange, in one snapshot of PET-MAD's zero-point and 300 K vibrations. The channel's edges are HSE06's at r²SCAN's lattice, with the valence edge raised as spin–orbit coupling raises r²SCAN's. The code is our DFT code, but for the channel's lattice and spin–orbit shift and the glass's ε∞, which are VASP's.", "check_against_measurements": {"summary": "This method failed its check, against internal photoemission from one group on 12 channels and photoemission from seven groups on silicon. Between channels, a change in the insulator's conduction edge over the channel's valence edge was 0.68 eV off (root mean square), where 0.5 was allowed and predicting no change gives 0.70. A change of insulator was 0.69 eV off for electrons, against 0.64, and 0.87 for holes, against 0.92. Without silica, both were about twice as far off as predicting no change. Against internal photoemission, the conduction edges of insulators other than silica lay 0.5 eV too low on silicon, on average, and 0.5 eV too high on germanium. Barriers for holes were 0.7 eV too high on average, and Al₂O₃'s and HfO₂'s on silicon 0.9 to 2.3 eV too high. Nine of the alloy channels weren't compared, SiGe among them. The channel's gap, which the barrier for electrons subtracts, is unchecked, as are the density, the permittivity and the bonds.", "properties": {}}, "caveats": ["The potential feels no long-range field, and it sets where the ions near the interface end up, and so the interface's dipole. Melting eight pairs again in r²SCAN moved their mean barriers by up to 0.7 eV, and the standard errors leave that out.", "A stack has a gap if r²SCAN gives it over 0.3 eV at its one k-point. The others are averaged in, and the mean is unsound if they are the majority.", "By our own rule, a cell is partly crystallised if its cations' strongest Bragg peak is over half a perfect crystal's. Glassy ones have 0.15 to 0.4 of it, and some lie between.", "The hybrid's gaps of these glasses can miss those of real films by about 2 eV either way. Silica's is 9.9 eV against a measured 8.9 (Afanas'ev and Stesmans, 2000)."], "this_stack": {"electron_barrier_ev": 2.953, "hole_barrier_ev": 1.699, "r2scan_gap_at_one_k_point_ev": 2.523}, "mean_of_all_stacks": {"electron_barrier_ev": 2.824, "hole_barrier_ev": 1.827, "percent_with_a_gap": 100.0}, "partly_crystallised": false, "strongest_bragg_peak_of_the_cations": 0.262, "mean_atom_of_the_channel_faces": {"bonds_to_insulator_anions": 2.0, "bonds_to_insulator_cations": 0.0, "bonds_along_the_face": 0.0, "share_with_under_four_bonds": 0.0}, "largest_force_left_ev_angstrom": 0.101, "quench_ps": 14.1, "structure_from_learned_potential": {"lattice_angstrom": [[8.708, 4.354, 0.0], [-4.354, 8.708, 0.0], [0.0, 0.0, 29.884]], "sites_fractional": [["Si", 0.9976, 0.9983, 0.4366], ["Si", 0.2822, 0.0939, 0.433], ["Si", 0.2146, 0.4047, 0.4336], ["Si", 0.4978, 0.4991, 0.4348], ["Si", 0.4198, 0.8118, 0.4375], ["Si", 0.7108, 0.9039, 0.4333], ["Si", 0.5687, 0.1879, 0.4423], ["Si", 0.9285, 0.32, 0.442], ["Si", 0.7828, 0.5952, 0.4344], ["Si", 0.0707, 0.6753, 0.4401], ["C", 0.2508, 0.2494, 0.3986], ["C", 0.3494, 0.9473, 0.3994], ["C", 0.4471, 0.6534, 0.4019], ["C", 0.5492, 0.3441, 0.4028], ["C", 0.647, 0.055, 0.4021], ["C", 0.7468, 0.7495, 0.3988], ["C", 0.8507, 0.4489, 0.4008], ["C", 0.9478, 0.1555, 0.404], ["C", 0.0491, 0.8422, 0.4038], ["C", 0.1464, 0.5486, 0.399], ["Si", 0.0977, 0.2011, 0.364], ["Si", 0.1982, 0.8947, 0.3648], ["Si", 0.2969, 0.6029, 0.3642], ["Si", 0.4009, 0.2984, 0.3635], ["Si", 0.4995, 0.0008, 0.3635], ["Si", 0.5975, 0.7005, 0.3632], ["Si", 0.7006, 0.3952, 0.3651], ["Si", 0.7989, 0.1054, 0.3656], ["Si", 0.9003, 0.798, 0.364], ["Si", 0.9983, 0.499, 0.363], ["C", 0.15, 0.05, 0.3278], ["C", 0.45, 0.15, 0.3278], ["C", 0.35, 0.45, 0.3278], ["C", 0.65, 0.55, 0.3278], ["C", 0.55, 0.85, 0.3278], ["C", 0.85, 0.95, 0.3278], ["C", 0.75, 0.25, 0.3278], ["C", 0.05, 0.35, 0.3278], ["C", 0.95, 0.65, 0.3278], ["C", 0.25, 0.75, 0.3278], ["Si", 0.0, 0.0, 0.2914], ["Si", 0.3, 0.1, 0.2914], ["Si", 0.2, 0.4, 0.2914], ["Si", 0.5, 0.5, 0.2914], ["Si", 0.4, 0.8, 0.2914], ["Si", 0.7, 0.9, 0.2914], ["Si", 0.6, 0.2, 0.2914], ["Si", 0.9, 0.3, 0.2914], ["Si", 0.8, 0.6, 0.2914], ["Si", 0.1, 0.7, 0.2914], ["C", 0.25, 0.25, 0.255], ["C", 0.35, 0.95, 0.255], ["C", 0.45, 0.65, 0.255], ["C", 0.55, 0.35, 0.255], ["C", 0.65, 0.05, 0.255], ["C", 0.75, 0.75, 0.255], ["C", 0.85, 0.45, 0.255], ["C", 0.95, 0.15, 0.255], ["C", 0.05, 0.85, 0.255], ["C", 0.15, 0.55, 0.255], ["Si", 0.1, 0.2, 0.2185], ["Si", 0.2, 0.9, 0.2185], ["Si", 0.3, 0.6, 0.2185], ["Si", 0.4, 0.3, 0.2185], ["Si", 0.5, 1.0, 0.2185], ["Si", 0.6, 0.7, 0.2185], ["Si", 0.7, 0.4, 0.2185], ["Si", 0.8, 0.1, 0.2185], ["Si", 0.9, 0.8, 0.2185], ["Si", 1.0, 0.5, 0.2185], ["C", 0.15, 0.05, 0.1821], ["C", 0.45, 0.15, 0.1821], ["C", 0.35, 0.45, 0.1821], ["C", 0.65, 0.55, 0.1821], ["C", 0.55, 0.85, 0.1821], ["C", 0.85, 0.95, 0.1821], ["C", 0.75, 0.25, 0.1821], ["C", 0.05, 0.35, 0.1821], ["C", 0.95, 0.65, 0.1821], ["C", 0.25, 0.75, 0.1821], ["Si", 0.0, 0.0, 0.1457], ["Si", 0.3, 0.1, 0.1457], ["Si", 0.2, 0.4, 0.1457], ["Si", 0.5, 0.5, 0.1457], ["Si", 0.4, 0.8, 0.1457], ["Si", 0.7, 0.9, 0.1457], ["Si", 0.6, 0.2, 0.1457], ["Si", 0.9, 0.3, 0.1457], ["Si", 0.8, 0.6, 0.1457], ["Si", 0.1, 0.7, 0.1457], ["C", 0.25, 0.25, 0.1093], ["C", 0.35, 0.95, 0.1093], ["C", 0.45, 0.65, 0.1093], ["C", 0.55, 0.35, 0.1093], ["C", 0.65, 0.05, 0.1093], ["C", 0.75, 0.75, 0.1093], ["C", 0.85, 0.45, 0.1093], ["C", 0.95, 0.15, 0.1093], ["C", 0.05, 0.85, 0.1093], ["C", 0.15, 0.55, 0.1093], ["Si", 0.1021, 0.2033, 0.0709], ["Si", 0.1992, 0.9047, 0.0749], ["Si", 0.3006, 0.5998, 0.0736], ["Si", 0.3994, 0.3017, 0.0699], ["Si", 0.4963, 0.0043, 0.0742], ["Si", 0.602, 0.698, 0.0743], ["Si", 0.7009, 0.3992, 0.0707], ["Si", 0.7998, 0.101, 0.0741], ["Si", 0.8993, 0.8001, 0.0752], ["Si", 0.997, 0.4994, 0.0712], ["C", 0.1535, 0.0491, 0.0357], ["C", 0.4432, 0.147, 0.033], ["C", 0.355, 0.4575, 0.0326], ["C", 0.6565, 0.5547, 0.0332], ["C", 0.5478, 0.851, 0.0416], ["C", 0.8504, 0.9476, 0.0394], ["C", 0.7486, 0.2435, 0.0349], ["C", 0.0493, 0.3523, 0.0306], ["C", 0.9453, 0.6572, 0.0371], ["C", 0.246, 0.7545, 0.0408], ["Si", 0.0003, 0.9934, 0.0045], ["Si", 0.2988, 0.079, 0.993], ["Si", 0.198, 0.4323, 0.9953], ["Si", 0.5026, 0.5316, 0.9963], ["Si", 0.3964, 0.804, 0.0088], ["Si", 0.6949, 0.9029, 0.0075], ["Si", 0.6007, 0.1755, 0.9989], ["Si", 0.9002, 0.2727, 0.9959], ["Si", 0.8018, 0.6312, 0.9959], ["Si", 0.0968, 0.7129, 0.0051], ["O", 0.1453, 0.5829, 0.9766], ["O", 0.6616, 0.2104, 0.81], ["Ca", 0.5683, 0.7025, 0.9051], ["Al", 0.9546, 0.1876, 0.5972], ["O", 0.574, 0.5549, 0.6306], ["O", 0.3374, 0.6344, 0.5581], ["Al", 0.5424, 0.3791, 0.632], ["Ca", 0.9618, 0.5163, 0.6459], ["Al", 0.3531, 0.5306, 0.8262], ["Al", 0.7425, 0.1244, 0.6861], ["Al", 0.915, 0.7153, 0.9039], ["O", 0.3454, 0.9368, 0.8552], ["Ca", 0.3158, 0.7379, 0.6361], ["O", 0.323, 0.9211, 0.5855], ["O", 0.8504, 0.3484, 0.4874], ["O", 0.7229, 0.7726, 0.9751], ["O", 0.838, 0.3461, 0.9527], ["O", 0.4345, 0.8556, 0.7605], ["O", 0.8719, 0.0083, 0.7987], ["O", 0.2603, 0.4428, 0.8687], ["O", 0.6307, 0.0536, 0.7345], ["Al", 0.5461, 0.3107, 0.8378], ["O", 0.3345, 0.8191, 0.4831], ["O", 0.0002, 0.5918, 0.7233], ["Al", 0.0013, 0.2046, 0.7034], ["Al", 0.8443, 0.6132, 0.75], ["Al", 0.2507, 0.9907, 0.7413], ["O", 0.3573, 0.9275, 0.9758], ["O", 0.3679, 0.3465, 0.6469], ["O", 0.6277, 0.0025, 0.6552], ["O", 0.8721, 0.9441, 0.7], ["O", 0.119, 0.1159, 0.5897], ["O", 0.6684, 0.402, 0.8727], ["Al", 0.6755, 0.9647, 0.5996], ["Al", 0.9193, 0.8765, 0.6476], ["Al", 0.232, 0.7328, 0.5242], ["O", 0.092, 0.8328, 0.542], ["O", 0.2487, 0.1221, 0.9435], ["O", 0.4543, 0.6785, 0.8376], ["Al", 0.694, 0.0511, 0.7888], ["Ca", 0.6555, 0.347, 0.7432], ["Al", 0.6331, 0.2316, 0.5481], ["O", 0.0816, 0.6835, 0.8865], ["O", 0.573, 0.8568, 0.4614], ["O", 0.8741, 0.7684, 0.7797], ["O", 0.6375, 0.9065, 0.8242], ["O", 0.1809, 0.5488, 0.6346], ["O", 0.1555, 0.6317, 0.4833], ["Ca", 0.9852, 0.2177, 0.8068], ["Ca", 0.5752, 0.5953, 0.5553], ["O", 0.7788, 0.6697, 0.8643], ["O", 0.529, 0.3598, 0.5714], ["Al", 0.4575, 0.8528, 0.8184], ["O", 0.436, 0.6778, 0.9761], ["O", 0.017, 0.367, 0.5809], ["O", 0.639, 0.2788, 0.6695], ["O", 0.3478, 0.9952, 0.6911], ["Ca", 0.4705, 0.9471, 0.5291], ["Ca", 0.3727, 0.11, 0.6277], ["O", 0.7079, 0.5853, 0.7122], ["Al", 0.6666, 0.672, 0.6619], ["O", 0.9034, 0.886, 0.8834], ["O", 0.05, 0.853, 0.9749], ["O", 0.802, 0.2437, 0.5667], ["Ca", 0.8675, 0.7699, 0.5475], ["Ca", 0.497, 0.6397, 0.7446], ["Al", 0.817, 0.8464, 0.8317], ["O", 0.6526, 0.0301, 0.9764], ["O", 0.1921, 0.5869, 0.8025], ["O", 0.4183, 0.2244, 0.868], ["O", 0.8065, 0.5537, 0.5542], ["Al", 0.9666, 0.9222, 0.7503], ["Ca", 0.1417, 0.9365, 0.8981], ["O", 0.3217, 0.1054, 0.7801], ["O", 0.1592, 0.1634, 0.8619], ["O", 0.4728, 0.4272, 0.7985], ["O", 0.8716, 0.6013, 0.9479], ["Al", 0.2624, 0.2717, 0.9015], ["O", 0.139, 0.8358, 0.7496], ["O", 0.2513, 0.3672, 0.9508], ["O", 0.859, 0.9734, 0.5988], ["O", 0.8475, 0.2257, 0.7345], ["O", 0.8256, 0.7223, 0.6396], ["O", 0.5777, 0.5103, 0.9476], ["O", 0.3579, 0.4464, 0.4619], ["O", 0.9038, 0.1797, 0.654], ["Al", 0.1427, 0.9394, 0.5866], ["O", 0.9551, 0.1242, 0.9745], ["O", 0.5665, 0.0902, 0.5753], ["O", 0.9656, 0.4315, 0.8494], ["O", 0.1428, 0.0483, 0.4615], ["O", 0.0928, 0.8537, 0.6363], ["Al", 0.3151, 0.1058, 0.8363], ["O", 0.1107, 0.338, 0.6934], ["Ca", 0.2467, 0.4267, 0.5756], ["Al", 0.1087, 0.5369, 0.8553], ["Al", 0.244, 0.4436, 0.6774], ["O", 0.6378, 0.8237, 0.5647], ["O", 0.5624, 0.2584, 0.955], ["Al", 0.1531, 0.651, 0.7472], ["O", 0.0856, 0.3508, 0.4625], ["O", 0.4158, 0.1322, 0.4634], ["O", 0.9134, 0.6509, 0.4631], ["O", 0.5289, 0.7707, 0.6821], ["O", 0.0796, 0.0791, 0.739], ["O", 0.2929, 0.5746, 0.717], ["O", 0.7722, 0.4963, 0.7877], ["Al", 0.5171, 0.9385, 0.7048], ["Al", 0.8794, 0.3975, 0.5436], ["O", 0.638, 0.5527, 0.4628], ["Al", 0.6767, 0.3702, 0.9303], ["Al", 0.7997, 0.4975, 0.8438], ["O", 0.6378, 0.1996, 0.4902], ["O", 0.8511, 0.9476, 0.4632]]}, "structure_after_r2scan": {"lattice_angstrom": [[8.708, 4.354, 0.0], [-4.354, 8.708, 0.0], [0.0, 0.0, 29.884]], "sites_fractional": [["Si", 0.9993, 0.9985, 0.4359], ["Si", 0.2849, 0.0947, 0.4335], ["Si", 0.2153, 0.4043, 0.4331], ["Si", 0.4996, 0.4988, 0.4347], ["Si", 0.4212, 0.812, 0.4382], ["Si", 0.7124, 0.904, 0.4334], ["Si", 0.572, 0.1872, 0.4425], ["Si", 0.9289, 0.3178, 0.4421], ["Si", 0.7849, 0.5953, 0.4345], ["Si", 0.0723, 0.675, 0.44], ["C", 0.2515, 0.2489, 0.3983], ["C", 0.3503, 0.9471, 0.4], ["C", 0.4488, 0.6538, 0.4019], ["C", 0.5508, 0.3439, 0.4026], ["C", 0.648, 0.0541, 0.4018], ["C", 0.7479, 0.7493, 0.3988], ["C", 0.8515, 0.4482, 0.4011], ["C", 0.9488, 0.1554, 0.4036], ["C", 0.0504, 0.8416, 0.4035], ["C", 0.1475, 0.549, 0.3987], ["Si", 0.0985, 0.2013, 0.3643], ["Si", 0.1993, 0.8949, 0.3651], ["Si", 0.298, 0.6032, 0.3644], ["Si", 0.4016, 0.2982, 0.3638], ["Si", 0.5, 0.0007, 0.364], ["Si", 0.5983, 0.701, 0.3635], ["Si", 0.7012, 0.3952, 0.3654], ["Si", 0.7992, 0.1051, 0.3658], ["Si", 0.9009, 0.7977, 0.3642], ["Si", 0.9989, 0.4989, 0.3633], ["C", 0.15, 0.05, 0.3278], ["C", 0.45, 0.15, 0.3278], ["C", 0.35, 0.45, 0.3278], ["C", 0.65, 0.55, 0.3278], ["C", 0.55, 0.85, 0.3278], ["C", 0.85, 0.95, 0.3278], ["C", 0.75, 0.25, 0.3278], ["C", 0.05, 0.35, 0.3278], ["C", 0.95, 0.65, 0.3278], ["C", 0.25, 0.75, 0.3278], ["Si", 0.0, 0.0, 0.2914], ["Si", 0.3, 0.1, 0.2914], ["Si", 0.2, 0.4, 0.2914], ["Si", 0.5, 0.5, 0.2914], ["Si", 0.4, 0.8, 0.2914], ["Si", 0.7, 0.9, 0.2914], ["Si", 0.6, 0.2, 0.2914], ["Si", 0.9, 0.3, 0.2914], ["Si", 0.8, 0.6, 0.2914], ["Si", 0.1, 0.7, 0.2914], ["C", 0.25, 0.25, 0.255], ["C", 0.35, 0.95, 0.255], ["C", 0.45, 0.65, 0.255], ["C", 0.55, 0.35, 0.255], ["C", 0.65, 0.05, 0.255], ["C", 0.75, 0.75, 0.255], ["C", 0.85, 0.45, 0.255], ["C", 0.95, 0.15, 0.255], ["C", 0.05, 0.85, 0.255], ["C", 0.15, 0.55, 0.255], ["Si", 0.1, 0.2, 0.2185], ["Si", 0.2, 0.9, 0.2185], ["Si", 0.3, 0.6, 0.2185], ["Si", 0.4, 0.3, 0.2185], ["Si", 0.5, 1.0, 0.2185], ["Si", 0.6, 0.7, 0.2185], ["Si", 0.7, 0.4, 0.2185], ["Si", 0.8, 0.1, 0.2185], ["Si", 0.9, 0.8, 0.2185], ["Si", 1.0, 0.5, 0.2185], ["C", 0.15, 0.05, 0.1821], ["C", 0.45, 0.15, 0.1821], ["C", 0.35, 0.45, 0.1821], ["C", 0.65, 0.55, 0.1821], ["C", 0.55, 0.85, 0.1821], ["C", 0.85, 0.95, 0.1821], ["C", 0.75, 0.25, 0.1821], ["C", 0.05, 0.35, 0.1821], ["C", 0.95, 0.65, 0.1821], ["C", 0.25, 0.75, 0.1821], ["Si", 0.0, 0.0, 0.1457], ["Si", 0.3, 0.1, 0.1457], ["Si", 0.2, 0.4, 0.1457], ["Si", 0.5, 0.5, 0.1457], ["Si", 0.4, 0.8, 0.1457], ["Si", 0.7, 0.9, 0.1457], ["Si", 0.6, 0.2, 0.1457], ["Si", 0.9, 0.3, 0.1457], ["Si", 0.8, 0.6, 0.1457], ["Si", 0.1, 0.7, 0.1457], ["C", 0.25, 0.25, 0.1093], ["C", 0.35, 0.95, 0.1093], ["C", 0.45, 0.65, 0.1093], ["C", 0.55, 0.35, 0.1093], ["C", 0.65, 0.05, 0.1093], ["C", 0.75, 0.75, 0.1093], ["C", 0.85, 0.45, 0.1093], ["C", 0.95, 0.15, 0.1093], ["C", 0.05, 0.85, 0.1093], ["C", 0.15, 0.55, 0.1093], ["Si", 0.1023, 0.2026, 0.0709], ["Si", 0.2, 0.904, 0.0747], ["Si", 0.3012, 0.5985, 0.0732], ["Si", 0.3998, 0.3012, 0.0699], ["Si", 0.4969, 0.003, 0.0741], ["Si", 0.6026, 0.6976, 0.074], ["Si", 0.7014, 0.3989, 0.0707], ["Si", 0.8001, 0.1006, 0.074], ["Si", 0.8993, 0.8002, 0.0751], ["Si", 0.9976, 0.4993, 0.0713], ["C", 0.1544, 0.0487, 0.0355], ["C", 0.4445, 0.1459, 0.0335], ["C", 0.3559, 0.4553, 0.032], ["C", 0.658, 0.5536, 0.033], ["C", 0.5488, 0.8504, 0.0415], ["C", 0.8508, 0.9475, 0.0393], ["C", 0.7495, 0.2432, 0.0354], ["C", 0.0497, 0.3521, 0.0315], ["C", 0.9468, 0.6572, 0.0376], ["C", 0.2476, 0.7536, 0.0411], ["Si", 0.0011, 0.9931, 0.0042], ["Si", 0.3025, 0.0773, 0.9934], ["Si", 0.1971, 0.4293, 0.9952], ["Si", 0.5047, 0.5299, 0.9954], ["Si", 0.3978, 0.8015, 0.0086], ["Si", 0.6955, 0.9033, 0.0072], ["Si", 0.6017, 0.1763, 0.9996], ["Si", 0.9023, 0.2733, 0.9968], ["Si", 0.8052, 0.6311, 0.9961], ["Si", 0.0989, 0.712, 0.0056], ["O", 0.1472, 0.5814, 0.9776], ["O", 0.6899, 0.2006, 0.8119], ["Ca", 0.5917, 0.7062, 0.9057], ["Al", 0.9826, 0.167, 0.5984], ["O", 0.6058, 0.5353, 0.6331], ["O", 0.3667, 0.6124, 0.5528], ["Al", 0.5722, 0.3612, 0.6353], ["Ca", 0.9925, 0.4957, 0.6477], ["Al", 0.3803, 0.5225, 0.8281], ["Al", 0.7731, 0.1066, 0.6883], ["Al", 0.9377, 0.71, 0.9049], ["O", 0.3705, 0.9282, 0.8562], ["Ca", 0.339, 0.7303, 0.6462], ["O", 0.354, 0.9012, 0.5938], ["O", 0.8566, 0.3422, 0.4888], ["O", 0.7255, 0.7727, 0.9752], ["O", 0.8411, 0.3505, 0.9544], ["O", 0.4682, 0.8409, 0.7616], ["O", 0.8986, 0.9978, 0.8003], ["O", 0.289, 0.4373, 0.8711], ["O", 0.6594, 0.04, 0.7364], ["Al", 0.5708, 0.3004, 0.8386], ["O", 0.3384, 0.8137, 0.4843], ["O", 0.0302, 0.5817, 0.7253], ["Al", 0.0304, 0.1928, 0.705], ["Al", 0.8747, 0.5993, 0.7522], ["Al", 0.2769, 0.9805, 0.7425], ["O", 0.356, 0.9243, 0.9761], ["O", 0.3979, 0.3324, 0.651], ["O", 0.6527, 0.9907, 0.6563], ["O", 0.8966, 0.9328, 0.7024], ["O", 0.1468, 0.0961, 0.5914], ["O", 0.6888, 0.3961, 0.8736], ["Al", 0.7051, 0.9445, 0.6018], ["Al", 0.9479, 0.8596, 0.6513], ["Al", 0.2472, 0.7107, 0.5242], ["O", 0.1202, 0.8089, 0.55], ["O", 0.2634, 0.1203, 0.943], ["O", 0.4807, 0.6706, 0.8389], ["Al", 0.7208, 0.0407, 0.7907], ["Ca", 0.6875, 0.3336, 0.7444], ["Al", 0.6584, 0.208, 0.5479], ["O", 0.1059, 0.6786, 0.8888], ["O", 0.5756, 0.8561, 0.4617], ["O", 0.8996, 0.7571, 0.7811], ["O", 0.6632, 0.8987, 0.8266], ["O", 0.2115, 0.535, 0.6364], ["O", 0.155, 0.6285, 0.4831], ["Ca", 0.9988, 0.2155, 0.8088], ["Ca", 0.6038, 0.5675, 0.5578], ["O", 0.8041, 0.6628, 0.8643], ["O", 0.5563, 0.3316, 0.5756], ["Al", 0.4836, 0.8445, 0.8194], ["O", 0.4385, 0.6764, 0.9759], ["O", 0.0451, 0.3467, 0.5813], ["O", 0.6697, 0.2617, 0.672], ["O", 0.3765, 0.9768, 0.6928], ["Ca", 0.493, 0.8947, 0.5362], ["Ca", 0.4162, 0.0937, 0.6301], ["O", 0.7377, 0.5678, 0.7148], ["Al", 0.6977, 0.6537, 0.6639], ["O", 0.9266, 0.8798, 0.8845], ["O", 0.0521, 0.852, 0.9752], ["O", 0.8304, 0.2174, 0.5659], ["Ca", 0.8969, 0.744, 0.5539], ["Ca", 0.5278, 0.6252, 0.7471], ["Al", 0.8424, 0.8368, 0.8329], ["O", 0.6526, 0.0314, 0.9765], ["O", 0.2179, 0.5774, 0.8051], ["O", 0.4411, 0.2167, 0.8689], ["O", 0.8335, 0.5305, 0.5586], ["Al", 0.9936, 0.912, 0.7526], ["Ca", 0.1643, 0.9294, 0.8987], ["O", 0.3549, 0.0913, 0.7809], ["O", 0.1824, 0.1574, 0.8606], ["O", 0.4992, 0.4187, 0.7998], ["O", 0.8781, 0.6038, 0.9484], ["Al", 0.2802, 0.2661, 0.9019], ["O", 0.1669, 0.8258, 0.753], ["O", 0.2389, 0.3613, 0.95], ["O", 0.8879, 0.9543, 0.6022], ["O", 0.8771, 0.2111, 0.7365], ["O", 0.8589, 0.7031, 0.6429], ["O", 0.582, 0.5123, 0.9465], ["O", 0.3586, 0.4465, 0.4607], ["O", 0.933, 0.1669, 0.6555], ["Al", 0.1746, 0.9206, 0.5926], ["O", 0.9564, 0.1254, 0.9749], ["O", 0.5977, 0.0589, 0.572], ["O", 0.9921, 0.4249, 0.8546], ["O", 0.1438, 0.0475, 0.461], ["O", 0.1225, 0.8421, 0.6433], ["Al", 0.3395, 0.0974, 0.8369], ["O", 0.1373, 0.3285, 0.6956], ["Ca", 0.2767, 0.4092, 0.5787], ["Al", 0.1358, 0.5305, 0.8587], ["Al", 0.2731, 0.4316, 0.6801], ["O", 0.669, 0.7931, 0.5713], ["O", 0.5627, 0.2644, 0.9568], ["Al", 0.1808, 0.6414, 0.7499], ["O", 0.0864, 0.3505, 0.4617], ["O", 0.4187, 0.1364, 0.4629], ["O", 0.915, 0.6513, 0.4632], ["O", 0.5627, 0.7554, 0.6843], ["O", 0.1083, 0.0673, 0.7402], ["O", 0.3205, 0.5676, 0.7187], ["O", 0.8111, 0.4768, 0.7898], ["Al", 0.5465, 0.9224, 0.7078], ["Al", 0.9045, 0.376, 0.545], ["O", 0.6406, 0.5515, 0.4628], ["Al", 0.6812, 0.3708, 0.9313], ["Al", 0.8259, 0.4886, 0.8465], ["O", 0.6463, 0.1973, 0.4894], ["O", 0.8538, 0.9485, 0.4621]]}, "definitions": "The barrier for holes is the channel's valence edge less the insulator's, and that for electrons is the insulator's conduction edge less the channel's. By our own rule, the glass's valence edge passes over one filled level for every 20 anions, which in oxides usually puts it 0.2 to 0.7 eV under the highest, and with nitrogen can put it further. Its conduction edge passes over up to as many empty levels that are spread over fewer than ten atoms.", "run_times": ["r²SCAN and HSE06 on the channel's crystal in our DFT code (8 atoms): 9 s on 16 vCPUs (AMD EPYC).", "melt, quench and vibrations of the glass with PET-MAD, 6 runs (120 atoms): 1,281 to 2,503 s each on 4 vCPUs (AMD EPYC, Intel Xeon).", "r²SCAN relaxation of the glass in our DFT code, 6 runs (120 atoms): 113 to 518 s each on 16 vCPUs (AMD EPYC, Intel Xeon).", "levels of the glass in our DFT code, once with HSE06 and twice with dielectric-dependent PBE0, 6 runs (120 atoms): 210 to 281 s each on 16 vCPUs (AMD EPYC).", "melt and quench of the insulator on the channel with PET-MAD, 10 runs (244 atoms): 1,217 to 2,114 s each on 16 vCPUs (AMD EPYC).", "r²SCAN relaxation of the stack in our DFT code, 10 runs (244 atoms): 68 to 233 s each on 16 vCPUs (AMD EPYC, Intel Xeon)."]}